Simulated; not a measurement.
{"formula": "La3Ru2B2N3", "space_group": "I4/mmm", "property": "relaxed structure and formation energy", "method": {"name": "r²SCAN", "program": "dft", "known_error": "On compounds other than oxides and halides in our tests, it missed measured formation enthalpies by 0.06 eV per atom and volumes by 1.6% on average. Its competing phases and elements may have used any of our builds. Put on one zero, their energies agreed within 0.13 meV per atom in nine of ten, but about one magnetic run in fifty ended in another state."}, "notes": ["A learned potential took the relaxation's first steps, and DFT finished it. No distortion of lower symmetry was looked for, except any that an order of spins or orbitals brings, so the crystal may be unstable against one.", "The hull is built from a list of measured and predicted phases of these elements, in the same method. Most of those were relaxed by a learned potential and then loosely by DFT, which in a few left the potential's cell as it was.", "In our tests the cohesive energies of 22 transition metals missed by 0.4 eV per atom on average, and a compound carries its elements' errors in proportion.", "The states at the Fermi level are averaged over about 0.1 eV.", "A label such as La1 counts that element's sites, in the structure's order.", "Our list of phases has no other structure of this formula, so none was compared."], "values": {"formation_energy_eV_per_atom": -1.135, "energy_above_hull_meV_per_atom": 12, "cohesive_energy_eV_per_atom": 6.25, "band_gap_eV": 0.0, "states_at_fermi_level_per_eV_per_atom": 0.34, "unenhanced_sommerfeld_coefficient_mJ_per_K2_per_mol_of_atoms": 0.8, "density_g_per_cm3": 7.6, "volume_Å3_per_atom": 14.92, "magnetic_order": "none", "dimensions_of_bonding": 3, "is_polar": false, "nearest_neighbours_Å": {"B–N": 1.47, "Ru–B": 2.26, "La–N": 2.53}, "neighbours": {"La1": "6 N (2 at 2.53 and 4 at 2.67 Å) and 12 La (8 at 3.75 and 4 at 3.77 Å) [LaN₆ octahedron]", "La2": "5 N (1 at 2.64 and 4 at 2.67 Å), 4 B at 2.99 Å, 4 Ru at 3.22 Å and 8 La (4 at 3.75 and 4 at 3.77 Å)", "Ru": "4 B at 2.26 Å, 4 Ru at 2.67 Å and 4 La at 3.22 Å [RuB₄ tetrahedron]", "B": "1 N at 1.47 Å and 4 Ru at 2.26 Å", "N1": "6 La (2 at 2.64 and 4 at 2.67 Å)", "N2": "1 B at 1.47 Å and 5 La (1 at 2.53 and 4 at 2.67 Å)"}, "lowest_mixture_of_other_formulas": [{"formula": "La5B2N6", "space_group": "C2/m", "share_of_atoms": 0.65, "formation_energy_eV_per_atom": -1.536, "structure_is_from": "the Materials Project"}, {"formula": "LaRu2B2", "space_group": "Fddd", "share_of_atoms": 0.25, "formation_energy_eV_per_atom": -0.593, "structure_is_by_analogy": true}, {"formula": "Ru", "share_of_atoms": 0.1}], "energy_above_that_mixture_meV_per_atom": 12}, "structure": {"cell": {"a": 3.77, "c": 20.99}, "sites": [["La", "2a", 0, 0, 0], ["La", "4e", 0, 0, 0.3744], ["Ru", "4d", 0, 0.5, 0.25], ["B", "4e", 0, 0, 0.1904], ["N", "2b", 0, 0, 0.5], ["N", "4e", 0, 0, 0.1204]], "relaxed_in": "r²SCAN", "before_relaxation": {"source": "a calculated one, made by putting other elements into a structure from the Materials Project or the Crystallography Open Database and relaxing it with the learned potential PET-OMat", "space_group": "I4/mmm", "cell": {"a": 3.782, "c": 21.004}, "sites": [["La", "2a", 0, 0, 0], ["La", "4e", 0, 0, 0.3741], ["Ru", "4d", 0, 0.5, 0.25], ["B", "4e", 0, 0, 0.19], ["N", "2b", 0, 0, 0.5], ["N", "4e", 0, 0, 0.12]]}}, "notes_on_the_results": {"notes": ["Through its 6 N, La1 shares edges with 12 La, and corners with 4 La (La–N–La 180°). Through its 5 N, La2 shares edges with 8 La, and corners with 5 La (La–N–La 175 to 180°). That count leaves out Ru and B.", "The formation energy is relative to double hcp La, hcp Ru, α-rhombohedral B and N₂ molecules.", "Weak moments appear on a coarse mesh of k-points, but not on the finest."]}, "run_times": {"relaxation_and_ground_state": ["The learned potential PET-MAD, first guess at the structure, which DFT may not use (10 atoms): 13 s on 4 vCPUs (AMD EPYC).", "r²SCAN single point, 8 runs (10 atoms): from 9 s (256 k-points, light settings) to 30 s (392 k-points, spin-polarised, light settings) on 4 vCPUs (AMD EPYC), summing to 2.4 min.", "r²SCAN single point, 5 runs (spin-polarised): from 9 s (20 atoms, 128 k-points, light settings) to 17 s (20 atoms, 196 k-points, light settings) on 16 vCPUs (AMD EPYC), summing to 63 s.", "r²SCAN relaxation, 2 runs (10 atoms): 10 s (675 k-points, 4 steps) and 13 s (256 k-points, spin-polarised, 6 steps) on 16 vCPUs (AMD EPYC).", "r²SCAN single point with band energies (10 atoms, 288 k-points, bands at 157 k-points): 9 s on 16 vCPUs (AMD EPYC).", "Together these used 36 vCPU-minutes."]}}